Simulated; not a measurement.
{"formula": "HgBeS2", "space_group": "I-42d", "property": "elastic stiffness", "method": {"name": "r²SCAN, from the stresses under strains of about 1% with the atoms relaxed, at 0 K", "program": "dft", "known_error": "In our tests of r²SCAN on semiconductors and insulators without moments, the bulk modulus was typically 6% from the measured one (167 crystals), and the shear modulus 4%, mostly too high (57)."}, "notes": ["The constants are the independent ones, in Voigt's notation, with x along a and y in the plane of a and b.", "The first three moduli are a polycrystal's, as Hill's means of Reuss's and Voigt's bounds, and they give the sound speeds and the Debye temperature. The hydrostatic bulk modulus is a single crystal's, in the limit of zero pressure. The minimum conductivity is Cahill's estimate of what vibrations alone would carry in the same solid fully disordered, at high temperature, and isn't the crystal's.", "An elastically stable crystal can still have unstable vibrations.", "The values leave out spin–orbit coupling.", "The remaining notes are on the crystal's structure and ground state.", "The gap in r²SCAN is typically 20 to 30% too narrow, by our tests."], "values": {"bulk_modulus_GPa": 76.4, "shear_modulus_GPa": 34.9, "young_modulus_GPa": 91.0, "poisson_ratio": 0.3, "elastically_stable": true, "elastic_constants_GPa": {"C11": 114, "C12": 63.7, "C13": 60.3, "C33": 95.1, "C44": 44.5, "C66": 50.1}, "density_g_per_cm3": 5.92, "hydrostatic_bulk_modulus_GPa": 76.0, "bulk_modulus_bounds_GPa": [76.0, 76.9], "shear_modulus_bounds_GPa": [32.8, 37.1], "universal_anisotropy_index": 0.66, "bulk_over_shear_modulus": 2.19, "young_moduli_along_x_y_z_GPa": [67.3, 67.3, 54.2], "linear_compressibilities_along_x_y_z_per_TPa": [3.61, 3.61, 5.94], "longitudinal_sound_speed_km_per_s": 4.56, "transverse_sound_speed_km_per_s": 2.43, "mean_sound_speed_km_per_s": 2.72, "debye_temperature_K": 302, "minimum_lattice_thermal_conductivity_W_per_m_K": 0.73}, "structure": {"cell": {"a": 5.481, "c": 10.228}, "sites": [["Hg", "4a", 0, 0, 0], ["Be", "4b", 0, 0, 0.5], ["S", "8d", 0.3182, 0.25, 0.125]], "relaxed_in": "r²SCAN", "starting_structure": "a calculated one from the Alexandria database"}, "ground_state": {"method": "r²SCAN", "program": "dft", "energy_above_hull_meV_per_atom": 45, "magnetic_order": "none"}, "run_times": {"this_property": ["r²SCAN relaxation in a fixed cell for the elastic constants, 2 runs (8 atoms, 147 k-points, 5 steps): 8 to 10 s each on 16 vCPUs (AMD EPYC).", "r²SCAN relaxation in a fixed cell for the elastic constants, 3 runs (8 atoms, 147 k-points): from 5 s (1 step) to 13 s (5 steps) on 4 vCPUs (AMD EPYC), summing to 30 s.", "Together these used 6.8 vCPU-minutes."]}}